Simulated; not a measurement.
{"material": "amorphous SiO₂/largely crystalline HfO₂ with an oxide layer of 75% B and 25% Lu", "family": "dipole layers between amorphous silica and largely crystalline hafnia", "design": {"dopant": "Lu", "codopant": "B", "share": 75}, "added_cations_1e14_per_cm2": {"B": 5.44, "Lu": 1.81}, "method": "Learned potentials made this structure. NEP89 quenched the two films, and PET-MAD relaxed them, and then, with every mass set to 25 u, melted the middle of the stack at 5000 K, held it at 3200 K for 4.5 ps, cooled it to 1400 K in 9 ps and then to 100 K, and relaxed it. r²SCAN at 500 eV (PAW, Γ point, dipole correction) then relaxed it for up to 12 steps, towards 0.12 eV/Å. Atoms tagged 0 stayed where the potentials put them, and those tagged 2 moved as one body. The undoped stacks' and crystalline oxides' values were calculated beforehand in the DFT code, with the same PAW files. A threshold shift is the vacuum step of a blank, which is the same stack with a layer of HfO₂, less this stack's.", "check_against_measurements": "This method missed its check: for six elements, differences between mean shifts were 0.32 V off, where 0.25 was allowed and predicting no change gives 0.44. That supports a large change's direction, and not its size. The other quantities are unchecked. No measured shift was compared for B. No measured shift was compared for Lu.", "limits": "There is no silicon channel, gate metal or fixed charge, and the layer was put at the interface by hand. The potentials have no explicit long-range electrostatics. PET-MAD's energies favour large dipoles more than r²SCAN's do, so it probably exaggerates differences between layers. The slab's free faces can set its gap. The melt's height is fixed by an assumed volume for each oxide, which the added thickness mostly repeats.", "note": "This is one small glass. Its step scatters from glass to glass by 0.6 to 1.2 V, depending on the layer, so only the mean of many is a prediction. A state's shares are as the DFT code divides it among the atoms, and another division would give other shares.", "zero_of_the_shifts": "The blank only adds HfO₂ to HfO₂, which should shift nothing, yet its vacuum step lies 0.26 ± 0.05 V from that of the stack with no layer, for an unknown cause. So the zero of these shifts is unsure by about that much, and those from the blank were mostly more negative than the measured ones. This layer's mean shift is negative from the blank and positive from the stack with no layer, so the calculation doesn't show which way it moves a threshold.", "threshold_shift_of_all_cells_V": {"mean": -0.133, "standard_error": 0.079, "cells": 128, "mean_from_the_stack_with_no_layer": 0.132}, "r2SCAN": {"vacuum_step_hafnia_less_silica_eV": -1.601, "slab_gap_eV": 4.515, "highest_filled_state_shares": {"O": 0.95, "Si": 0.0, "Hf": 0.05, "Lu": 0.0, "B": 0.0}, "lowest_empty_state_shares": {"O": 0.4, "Si": 0.0, "Hf": 0.6, "Lu": 0.0, "B": 0.0}, "threshold_shift_V": 0.076, "largest_force_left_eV_per_angstrom": 0.082, "dopants": {"B": {"effective_coordination_number": 2.89, "oxygen_bond_angstrom": 1.364, "share_of_its_oxygens_on_Si": 0.33, "share_of_its_oxygens_on_Hf": 0.4}, "Lu": {"effective_coordination_number": 4.78, "oxygen_bond_angstrom": 2.198, "share_of_its_oxygens_on_Si": 0.33, "share_of_its_oxygens_on_Hf": 0.33}}, "Si_O_Si_bridges": 42, "oxygens_on_one_Si": 12, "O_O_bonds": 0}, "structure_from_the_learned_potentials": {"cell_angstrom": [10.5, 10.5, 29.0], "elements": "O Si Si O O O Si O O O O Si O Si Si O Si Si O O O Si Si O O O O O O O O O Si O O O Si Si O O O Si O O O O Si O Si O Si O O O O Si O O Si Si O O Si Si O O Si O Si O O O Hf O O Hf O O Hf O O O Hf Hf Hf O O Hf O O Hf O O Hf O O O Hf O O O O O O Hf Hf O O O O O O O O O O O Hf Hf O O O O O O Hf Hf O O Hf O O Hf Hf Hf O O O O Hf O Hf Hf Hf O Lu O O B O O O O O O Lu O B B O B B O B", "tags": "11011110011110101111101110110111100101000000001100000110011111001001000012212211222112212211122211111112211121121222122111212212221122222111122111111111111111111111", "positions_angstrom": [[1.623, 2.604, 9.619], [1.658, 8.039, 9.532], [0.545, 3.571, 8.935], [9.785, 2.796, 12.688], [10.496, 4.621, 10.041], [9.614, 5.894, 12.111], [5.531, 0.96, 15.997], [4.433, 6.752, 5.348], [5.133, 9.379, 5.844], [7.188, 9.75, 9.758], [4.884, 5.58, 9.555], [9.984, 6.057, 10.553], [0.717, 10.015, 12.613], [8.955, 9.348, 6.984], [3.856, 9.401, 14.484], [5.259, 4.156, 5.404], [9.317, 7.077, 13.168], [4.44, 6.496, 15.061], [0.364, 7.384, 10.254], [5.404, 1.332, 10.405], [7.404, 7.894, 16.056], [8.358, 6.497, 8.238], [2.172, 10.097, 11.898], [6.292, 2.64, 12.509], [3.962, 3.259, 11.059], [4.256, 7.725, 7.785], [8.621, 6.441, 9.804], [9.05, 8.471, 12.412], [6.817, 6.023, 8.162], [2.738, 9.651, 15.644], [6.016, 6.164, 15.103], [4.266, 7.86, 14.217], [6.294, 0.585, 9.325], [9.848, 2.943, 7.96], [9.446, 10.3, 8.198], [3.281, 9.826, 13.052], [4.066, 5.213, 5.782], [2.477, 2.608, 11.022], [5.896, 3.523, 7.814], [5.955, 1.586, 5.889], [10.474, 4.151, 5.671], [6.244, 3.152, 6.268], [1.408, 8.662, 8.021], [2.59, 8.597, 5.781], [10.284, 9.016, 6.059], [8.441, 7.936, 7.558], [5.558, 2.825, 11.098], [9.382, 0.163, 10.937], [6.064, 0.06, 6.502], [7.864, 3.404, 6.082], [1.165, 8.214, 6.488], [2.559, 4.74, 5.334], [1.379, 4.453, 7.837], [7.691, 1.468, 9.121], [2.537, 1.065, 11.409], [1.242, 4.994, 6.286], [0.971, 6.608, 6.317], [2.577, 6.714, 9.425], [9.604, 10.003, 12.431], [8.582, 0.144, 9.538], [5.194, 10.169, 15.04], [6.502, 3.864, 10.219], [9.262, 3.897, 6.746], [3.867, 6.323, 8.575], [2.242, 9.125, 10.587], [5.434, 0.229, 8.002], [4.122, 8.143, 6.187], [8.78, 0.225, 13.641], [6.134, 4.733, 8.875], [9.126, 5.378, 7.388], [7.634, 10.082, 6.345], [3.843, 5.244, 7.381], [2.164, 5.373, 16.258], [5.57, 7.632, 21.849], [5.569, 10.355, 21.656], [7.291, 2.156, 18.333], [9.069, 7.631, 21.848], [7.321, 5.145, 23.61], [0.222, 7.44, 18.305], [3.691, 6.82, 16.49], [9.072, 10.355, 21.656], [0.319, 2.705, 23.66], [9.069, 3.852, 23.237], [9.118, 4.825, 19.573], [3.803, 2.316, 18.012], [3.818, 5.146, 23.611], [9.068, 2.381, 21.848], [3.93, 7.412, 18.453], [3.819, 7.954, 23.662], [7.319, 2.704, 23.666], [9.14, 10.164, 19.483], [7.405, 3.652, 19.78], [0.365, 8.943, 19.653], [9.071, 9.102, 23.239], [0.32, 7.954, 23.662], [0.32, 10.396, 23.613], [7.339, 8.991, 19.726], [2.018, 4.709, 19.596], [2.135, 8.816, 17.809], [5.64, 6.13, 18.15], [7.343, 6.235, 20.019], [5.524, 8.615, 18.042], [8.724, 0.749, 17.779], [0.318, 5.146, 23.611], [2.07, 3.852, 23.237], [7.299, 7.475, 18.332], [3.872, 6.188, 20.042], [2.446, 0.579, 17.624], [7.319, 10.394, 23.613], [3.842, 1.024, 19.811], [9.047, 3.456, 15.218], [9.071, 5.105, 21.653], [5.611, 3.272, 18.048], [2.07, 10.354, 21.656], [5.57, 5.106, 21.654], [5.57, 2.381, 21.85], [7.245, 0.995, 19.968], [5.57, 3.852, 23.238], [7.319, 6.517, 22.137], [2.021, 6.208, 18.218], [2.534, 3.804, 17.442], [0.256, 6.279, 20.022], [2.07, 2.38, 21.848], [4.317, 1.985, 16.043], [3.82, 2.705, 23.663], [3.819, 1.265, 22.139], [5.593, 4.736, 19.575], [7.32, 7.954, 23.664], [2.069, 5.106, 21.654], [2.07, 9.102, 23.238], [0.311, 3.768, 19.483], [3.751, 8.972, 19.808], [0.319, 6.516, 22.136], [5.57, 9.102, 23.239], [0.318, 1.266, 22.138], [2.069, 7.632, 21.846], [3.819, 10.396, 23.614], [0.346, 0.896, 19.985], [3.752, 3.665, 19.686], [2.013, 10.213, 19.57], [0.784, 7.004, 16.266], [7.319, 1.266, 22.139], [3.819, 6.517, 22.136], [5.522, 10.039, 19.523], [9.057, 6.215, 18.069], [7.958, 2.191, 13.613], [3.43, 5.285, 14.695], [0.089, 4.402, 16.345], [0.458, 3.38, 12.827], [1.58, 3.42, 12.083], [7.061, 1.376, 15.612], [10.282, 9.011, 15.445], [5.711, 0.7, 17.705], [0.71, 4.109, 14.074], [8.05, 6.668, 14.09], [8.513, 9.871, 16.005], [0.17, 7.112, 14.051], [2.436, 9.866, 16.944], [7.155, 6.952, 15.096], [8.665, 3.601, 17.666], [0.247, 7.775, 15.252], [9.325, 3.807, 16.577], [9.062, 8.724, 17.912], [10.33, 4.002, 15.02]]}, "structure_after_r2SCAN": {"cell_angstrom": [10.5, 10.5, 29.0], "elements": "O Si Si O O O Si O O O O Si O Si Si O Si Si O O O Si Si O O O O O O O O O Si O O O Si Si O O O Si O O O O Si O Si O Si O O O O Si O O Si Si O O Si Si O O Si O Si O O O Hf O O Hf O O Hf O O O Hf Hf Hf O O Hf O O Hf O O Hf O O O Hf O O O O O O Hf Hf O O O O O O O O O O O Hf Hf O O O O O O Hf Hf O O Hf O O Hf Hf Hf O O O O Hf O Hf Hf Hf O Lu O O B O O O O O O Lu O B B O B B O B", "tags": "11011110011110101111101110110111100101000000001100000110011111001001000012212211222112212211122211111112211121121222122111212212221122222111122111111111111111111111", "positions_angstrom": [[1.626, 2.603, 9.612], [1.664, 8.034, 9.516], [0.545, 3.571, 8.935], [9.818, 2.854, 12.643], [10.512, 4.62, 10.047], [9.695, 5.952, 12.101], [5.623, 1.01, 15.921], [4.433, 6.752, 5.348], [5.133, 9.379, 5.844], [7.208, 9.766, 9.761], [4.888, 5.586, 9.555], [9.998, 6.064, 10.528], [0.766, 10.094, 12.571], [8.955, 9.348, 6.984], [3.985, 9.433, 14.403], [5.259, 4.156, 5.404], [9.449, 7.174, 13.118], [4.586, 6.52, 14.981], [0.349, 7.397, 10.199], [5.434, 1.327, 10.423], [7.489, 7.963, 16.006], [8.358, 6.497, 8.238], [2.222, 10.106, 11.856], [6.302, 2.667, 12.505], [3.988, 3.272, 11.013], [4.256, 7.725, 7.785], [8.615, 6.42, 9.806], [9.104, 8.545, 12.353], [6.817, 6.023, 8.162], [2.886, 9.668, 15.578], [6.169, 6.19, 15.039], [4.448, 7.906, 14.174], [6.299, 0.585, 9.321], [9.848, 2.943, 7.96], [9.446, 10.3, 8.198], [3.333, 9.81, 12.995], [4.066, 5.213, 5.782], [2.516, 2.596, 10.986], [5.896, 3.523, 7.814], [5.955, 1.586, 5.889], [10.474, 4.151, 5.671], [6.244, 3.152, 6.268], [1.408, 8.662, 8.021], [2.59, 8.597, 5.781], [10.284, 9.016, 6.059], [8.441, 7.936, 7.558], [5.578, 2.834, 11.085], [9.398, 0.251, 10.912], [6.064, 0.06, 6.502], [7.864, 3.404, 6.082], [1.165, 8.214, 6.488], [2.559, 4.74, 5.334], [1.379, 4.453, 7.837], [7.683, 1.482, 9.093], [2.626, 1.05, 11.337], [1.242, 4.994, 6.286], [0.971, 6.608, 6.317], [2.575, 6.704, 9.422], [9.657, 10.077, 12.389], [8.585, 0.174, 9.521], [5.307, 10.253, 14.92], [6.524, 3.866, 10.21], [9.262, 3.897, 6.746], [3.867, 6.323, 8.575], [2.258, 9.105, 10.574], [5.434, 0.229, 8.002], [4.122, 8.143, 6.187], [8.849, 0.282, 13.623], [6.134, 4.733, 8.875], [9.126, 5.378, 7.388], [7.634, 10.082, 6.345], [3.843, 5.244, 7.381], [2.288, 5.399, 16.15], [5.675, 7.594, 21.765], [5.674, 10.317, 21.572], [7.397, 2.153, 18.239], [9.174, 7.593, 21.764], [7.426, 5.107, 23.526], [0.326, 7.431, 18.206], [3.832, 6.816, 16.414], [9.177, 10.316, 21.572], [0.424, 2.666, 23.576], [9.174, 3.814, 23.153], [9.224, 4.809, 19.487], [3.881, 2.328, 17.93], [3.924, 5.108, 23.527], [9.173, 2.342, 21.764], [4.033, 7.407, 18.384], [3.924, 7.916, 23.579], [7.424, 2.666, 23.582], [9.252, 10.145, 19.406], [7.516, 3.638, 19.689], [0.484, 8.915, 19.564], [9.176, 9.063, 23.155], [0.425, 7.915, 23.578], [0.425, 10.358, 23.529], [7.446, 8.976, 19.664], [2.108, 4.717, 19.5], [2.264, 8.827, 17.729], [5.748, 6.125, 18.084], [7.458, 6.214, 19.937], [5.625, 8.612, 17.987], [8.833, 0.747, 17.712], [0.424, 5.108, 23.527], [2.175, 3.813, 23.153], [7.404, 7.478, 18.277], [3.964, 6.164, 19.957], [2.543, 0.595, 17.54], [7.424, 10.356, 23.529], [3.95, 1.006, 19.735], [9.064, 3.632, 15.132], [9.176, 5.067, 21.569], [5.705, 3.255, 17.986], [2.175, 10.316, 21.572], [5.675, 5.068, 21.571], [5.675, 2.342, 21.766], [7.335, 0.983, 19.876], [5.675, 3.814, 23.154], [7.424, 6.478, 22.053], [2.124, 6.219, 18.111], [2.633, 3.829, 17.337], [0.375, 6.258, 19.927], [2.175, 2.342, 21.764], [4.415, 2.038, 15.966], [3.925, 2.666, 23.58], [3.924, 1.227, 22.055], [5.693, 4.715, 19.49], [7.425, 7.915, 23.581], [2.174, 5.067, 21.57], [2.175, 9.063, 23.154], [0.414, 3.754, 19.394], [3.85, 8.952, 19.75], [0.424, 6.478, 22.052], [5.676, 9.064, 23.155], [0.423, 1.227, 22.054], [2.174, 7.594, 21.762], [3.924, 10.357, 23.53], [0.451, 0.868, 19.904], [3.835, 3.652, 19.596], [2.123, 10.196, 19.49], [0.91, 7.045, 16.15], [7.424, 1.228, 22.055], [3.924, 6.478, 22.053], [5.62, 10.037, 19.447], [9.162, 6.207, 17.976], [8.0, 2.256, 13.591], [3.558, 5.329, 14.595], [0.166, 4.48, 16.263], [0.496, 3.43, 12.781], [1.643, 3.379, 12.086], [7.161, 1.461, 15.596], [10.439, 9.104, 15.443], [5.796, 0.694, 17.606], [0.73, 4.247, 13.978], [8.244, 6.74, 14.105], [8.625, 9.916, 15.949], [0.344, 7.3, 13.926], [2.559, 9.881, 16.869], [7.288, 7.005, 15.053], [8.787, 3.586, 17.585], [0.408, 7.884, 15.171], [9.404, 3.888, 16.497], [9.168, 8.72, 17.848], [10.354, 4.155, 14.93]]}, "run_times": ["melt and quench of 2 cells with the learned potential PET-MAD, 64 runs (164 atoms): 1,990 to 3,538 s each on 4 vCPUs (AMD EPYC, Intel Xeon).", "r²SCAN relaxation, 128 runs (164 atoms): 103 to 1,039 s each on 16 vCPUs (AMD EPYC, Intel Xeon).", "HSE06 single point, 4 runs (164 atoms): 439 to 869 s each on 16 vCPUs (AMD EPYC, Intel Xeon)."]}